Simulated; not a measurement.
{"formula": "Hf4Bi3Te", "space_group": "Pmmn", "property": "plasma frequency and Fermi velocity", "method": {"name": "r²SCAN+rVV10", "program": "The DFT code and BoltzTraP2 26.3.1", "known_error": "In our tests on 28 metals, its plasma frequencies missed the measured ones by 13% in the median and were mostly too high, most of all in the magnets Fe and FeSn, at 1.7 and 2.6 times the measured."}, "notes": ["BoltzTraP2 interpolated the bands from 620 irreducible k-points. The sums over the Fermi surface are at 300 K, without spin–orbit coupling. The plasma frequency is Drude's, unscreened. All electrons are taken to have one mean free path λ, which isn't calculated. Correlations that make electrons heavier are left out."], "values": {"plasma_frequency_eV": 3.64, "rms_fermi_velocity_1e5_m_per_s": 5.73, "resistivity_times_mean_free_path_1e-16_ohm_m2": 22.0, "lowest_plasma_frequency_eV": 3.18, "highest_plasma_frequency_eV": 4.01, "resistivity_times_mean_free_path_along_best_axis_1e-16_ohm_m2": 18.7, "resistivity_times_mean_free_path_along_worst_axis_1e-16_ohm_m2": 27.6}, "structure": {"origin_choice": 2, "cell": {"a": 5.331, "b": 10.671, "c": 7.235}, "sites": [["Hf", "2a", 0.25, 0.25, 0.1219], ["Hf", "2b", 0.25, 0.75, 0.1244], ["Hf", "4e", 0.25, 0.5012, 0.8804], ["Bi", "2a", 0.25, 0.25, 0.6918], ["Bi", "4e", 0.25, 0.5006, 0.3106], ["Te", "2b", 0.25, 0.75, 0.7136]], "relaxed_in": "r²SCAN+rVV10", "starting_structure": "a calculated one from the Open Quantum Materials Database"}, "ground_state": {"method": "r²SCAN+rVV10", "program": "dft", "energy_above_hull_meV_per_atom": 0, "magnetic_order": "none"}, "notes_on_the_results": {"notes": ["The plasma frequency is 4.01 eV along a, 3.69 along b and 3.18 along c, with a root mean square of 3.64. On their own k-mesh, these sums have 0.40 states per eV and atom at the Fermi level.", "The resistivity times λ is 18.7 × 10⁻¹⁶ Ω m² along a, 21.4 along b and 27.6 along c, with a harmonic mean of 22.0."]}, "run_times": {"this_property": ["r²SCAN+rVV10 single point with band energies, 7 runs (16 atoms, 108 k-points): from 22 s (bands at 42 k-points) to 1.8 min (bands at 620 k-points) on 16 vCPUs (Intel Xeon), summing to 8.2 min.", "BoltzTraP2, band interpolation and Boltzmann transport, 4 runs (16 atoms, 8 bands): from 4 s (42 irreducible k-points) to 7 s (620 irreducible k-points) on 4 vCPUs, summing to 20 s.", "Together these used 2.2 vCPU-hours."]}}